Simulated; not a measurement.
{"formula": "W3Te2Se4", "space_group": "P-6m2", "property": "band gap", "method": {"name": "HSE06, without phonons or spin–orbit coupling, but for the values that name the coupling", "program": "dft", "known_error": "In our tests on 150 semiconductors to which it gave 1 to 4 eV, HSE06 missed the measured gap by 0.3 eV on average, and was up to about 1 eV too narrow in ionic ones."}, "notes": ["The change that spin–orbit coupling makes to the gap is from HSE06 made self-consistent with it.", "In our tests on 16 gaps under 4 eV, HSE06 with the coupling was 0.2 eV narrower than measured on average, and it can be 1 eV narrower in an ionic crystal."], "values": {"band_gap_eV": 1.1, "gap_type": "direct", "valence_top_at": "H", "conduction_bottom_at": "H", "least_direct_gap_eV": 1.1, "band_gap_with_spin_orbit_eV": 0.78, "least_direct_gap_with_spin_orbit_eV": 0.78}, "structure": {"cell": {"a": 3.373, "c": 20.91}, "sites": [["W", "1a", 0, 0, 0], ["W", "2h", "1/3", "2/3", 0.3295], ["Te", "2h", "1/3", "2/3", 0.0893], ["Se", "2g", 0, 0, 0.251], ["Se", "2g", 0, 0, 0.4079]], "relaxed_in": "r²SCAN+rVV10", "starting_structure": "a calculated one from the Alexandria database"}, "ground_state": {"method": "r²SCAN+rVV10", "program": "dft", "energy_above_hull_meV_per_atom": 50, "band_gap_eV": 0.81, "band_gap_with_spin_orbit_eV": 0.57, "magnetic_order": "none"}, "notes_on_the_results": {"notes": ["The conduction bands are as low at K, to within 0.01 eV."]}, "run_times": {"this_property": ["HSE06 single point with band energies, 2 runs (9 atoms): 16 s (25 k-points, bands at 2 k-points) and 45 s (128 k-points, bands at 3 k-points) on 16 vCPUs (AMD EPYC).", "HSE06+SOC single point with band energies (9 atoms, 25 k-points, bands at 2 k-points): 91 s on 16 vCPUs (AMD EPYC).", "Together these used 41 vCPU-minutes."]}}